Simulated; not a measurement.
{"formula": "ZnGe14Si17", "space_group": "Pm", "property": "relaxed structure and formation energy", "method": {"name": "r²SCAN", "program": "dft", "known_error": "On alloys and other crystals with few anions or none in our tests, it missed measured formation enthalpies by 0.05 eV per atom and volumes by 1.5% on average. Its competing phases and elements may have used any of our builds. Put on one zero, their energies agreed within 0.13 meV per atom in nine of ten, but about one magnetic run in fifty ended in another state."}, "notes": ["A learned potential took the relaxation's first steps, and DFT finished it. No distortion of lower symmetry was looked for, except any that an order of spins or orbitals brings, so the crystal may be unstable against one.", "The hull is built from a list of measured and predicted phases of these elements, in the same method. Most of those were relaxed by a learned potential and then loosely by DFT, which in a few left the potential's cell as it was.", "The states at the Fermi level are averaged over about 0.1 eV.", "A label such as Ge1 counts that element's sites, in the structure's order.", "The formation energy is relative to hcp Zn, diamond Ge and diamond Si.", "Our list of phases has no other structure of this formula, so none was compared."], "structure": {"cell": {"a": 5.552, "b": 3.902, "c": 31.428, "beta": 90.04}, "sites": [["Zn", "1a", -0.0014, 0, -0.0004], ["Ge", "1a", 0.0101, 0, 0.8734], ["Ge", "1a", 0.0188, 0, 0.1267], ["Ge", "1a", 0.0219, 0, 0.3772], ["Ge", "1a", 0.7725, 0, 0.3127], ["Ge", "1a", 0.774, 0, 0.5631], ["Ge", "1b", 0.2617, 0.5, 0.2489], ["Ge", "1b", 0.2628, 0.5, 0.4989], ["Ge", "1b", 0.2639, 0.5, 0.7474], ["Ge", "1b", 0.2719, 0.5, 0.8749], ["Ge", "1b", 0.2768, 0.5, 0.9995], ["Ge", "1b", 0.5111, 0.5, 0.3134], ["Ge", "1b", 0.5116, 0.5, 0.5634], ["Ge", "1b", 0.5246, 0.5, 0.0644], ["Ge", "1b", 0.5226, 0.5, 0.8108], ["Si", "1a", 0.0118, 0, 0.7477], ["Si", "1a", 0.0107, 0, 0.2491], ["Si", "1a", 0.0119, 0, 0.4994], ["Si", "1a", 0.0213, 0, 0.6261], ["Si", "1a", 0.7643, 0, 0.9359], ["Si", "1a", 0.7617, 0, 0.1886], ["Si", "1a", 0.7633, 0, 0.4386], ["Si", "1a", 0.7649, 0, 0.6863], ["Si", "1a", 0.7733, 0, 0.0639], ["Si", "1a", 0.7732, 0, 0.8095], ["Si", "1b", 0.2643, 0.5, 0.626], ["Si", "1b", 0.2695, 0.5, 0.1266], ["Si", "1b", 0.2727, 0.5, 0.3769], ["Si", "1b", 0.5199, 0.5, 0.1872], ["Si", "1b", 0.5211, 0.5, 0.6858], ["Si", "1b", 0.5216, 0.5, 0.4375], ["Si", "1b", 0.5272, 0.5, 0.937]], "relaxed_in": "r²SCAN", "before_relaxation": {"source": "a calculated one from the Open Quantum Materials Database", "space_group": "Pm", "cell": {"a": 5.6, "b": 3.932, "c": 31.633, "beta": 90.07}, "sites": [["Zn", "1a", 0, 0, 0], ["Ge", "1a", 0.0077, 0, 0.8753], ["Ge", "1a", 0.0179, 0, 0.1262], ["Ge", "1a", 0.0221, 0, 0.3771], ["Ge", "1a", 0.7737, 0, 0.3121], ["Ge", "1a", 0.7767, 0, 0.5634], ["Ge", "1b", 0.2626, 0.5, 0.2484], ["Ge", "1b", 0.2635, 0.5, 0.4986], ["Ge", "1b", 0.2633, 0.5, 0.7485], ["Ge", "1b", 0.2708, 0.5, 0.8764], ["Ge", "1b", 0.2751, 0.5, 0.9994], ["Ge", "1b", 0.5107, 0.5, 0.3134], ["Ge", "1b", 0.5111, 0.5, 0.5639], ["Ge", "1b", 0.5232, 0.5, 0.0643], ["Ge", "1b", 0.523, 0.5, 0.8122], ["Si", "1a", 0.01, 0, 0.749], ["Si", "1a", 0.0117, 0, 0.2484], ["Si", "1a", 0.0117, 0, 0.499], ["Si", "1a", 0.0219, 0, 0.6271], ["Si", "1a", 0.7606, 0, 0.9373], ["Si", "1a", 0.7618, 0, 0.1882], ["Si", "1a", 0.7622, 0, 0.4385], ["Si", "1a", 0.7651, 0, 0.6873], ["Si", "1a", 0.7709, 0, 0.0634], ["Si", "1a", 0.7738, 0, 0.811], ["Si", "1b", 0.2643, 0.5, 0.627], ["Si", "1b", 0.2691, 0.5, 0.1266], ["Si", "1b", 0.2727, 0.5, 0.377], ["Si", "1b", 0.5216, 0.5, 0.1868], ["Si", "1b", 0.5217, 0.5, 0.6867], ["Si", "1b", 0.5226, 0.5, 0.4372], ["Si", "1b", 0.5281, 0.5, 0.9378]]}}, "values": {"formation_energy_eV_per_atom": 0.052, "energy_above_hull_meV_per_atom": 52, "cohesive_energy_eV_per_atom": 4.17, "band_gap_eV": 0.0, "states_at_fermi_level_per_eV_per_atom": 0.13, "unenhanced_sommerfeld_coefficient_mJ_per_K2_per_mol_of_atoms": 0.31, "density_g_per_cm3": 3.8, "volume_Å3_per_atom": 21.28, "magnetic_order": "none", "dimensions_of_bonding": 3, "is_polar": true, "nearest_neighbours_Å": {"Si–Si": 2.35, "Zn–Si": 2.38, "Ge–Si": 2.39}, "neighbours": {"Zn": "2 Si at 2.38 and 2.39 Å and 2 Ge at 2.49 Å", "Ge1, Ge5 and Ge14": "2 Si at 2.39 to 2.41 Å and 2 Ge at 2.43 to 2.46 Å", "Ge2": "4 Si (3 at 2.40 and 1 at 2.41 Å) [tetrahedron]", "Ge3, Ge6, Ge7, Ge8 and Ge13": "3 Si at 2.39 to 2.42 Å and 1 Ge at 2.45 to 2.46 Å", "Ge4, Ge9, Ge11 and Ge12": "1 Si at 2.40 to 2.41 Å and 3 Ge at 2.43 to 2.45 Å", "Ge10": "1 Si at 2.41 Å, 1 Ge at 2.46 Å and 2 Zn at 2.49 Å", "Si1 and Si17": "2 Si at 2.35 to 2.37 Å and 2 Ge at 2.40 to 2.41 Å", "Si2, Si3, Si10, Si12 and Si13": "1 Si at 2.35 to 2.36 Å and 3 Ge at 2.40 to 2.42 Å", "Si4, Si6, Si7, Si11, Si14, Si15 and Si16": "3 Si at 2.35 to 2.37 Å and 1 Ge at 2.40 to 2.41 Å", "Si5": "2 Si at 2.35 Å, 1 Zn at 2.39 Å and 1 Ge at 2.39 Å", "Si8": "4 Si at 2.37 Å [tetrahedron]", "Si9": "1 Zn at 2.38 Å and 3 Ge (2 at 2.39 and 1 at 2.40 Å)"}, "shortest_distances_of_other_pairs_Å": {"Zn–Zn": 3.9}, "lowest_mixture_of_other_formulas": [{"formula": "Si", "share_of_atoms": 0.531}, {"formula": "Ge", "share_of_atoms": 0.438}, {"formula": "Zn", "share_of_atoms": 0.031}], "energy_above_that_mixture_meV_per_atom": 52}, "notes_on_the_results": {"notes": ["No moments survive from a start with parallel spins."]}, "run_times": {"relaxation_and_ground_state": ["The learned potential PET-MAD, first guess at the structure, which DFT may not use (32 atoms): 20 s on 4 vCPUs (AMD EPYC).", "r²SCAN single point, 4 runs (32 atoms): from 18 s (56 k-points, light settings) to 46 s (140 k-points) on 16 vCPUs (AMD EPYC), summing to 2.1 min.", "r²SCAN relaxation (32 atoms, 60 k-points, 5 steps): 43 s on 16 vCPUs (AMD EPYC).", "r²SCAN single point with band energies (32 atoms, 60 k-points, bands at 129 k-points): 83 s on 16 vCPUs (AMD EPYC).", "Together these used 69 vCPU-minutes."]}}